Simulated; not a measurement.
{"formula": "Y6Ru5Pt", "space_group": "Immm", "property": "Mössbauer parameters", "of": {"nucleus": "99Ru"}, "method": {"name": "r²SCAN", "program": "dft", "known_error": "In our tests its isomer shifts missed 11 measured ones by 0.06 mm/s on average, of a range of 1.9."}, "notes": ["The parameters are for atoms at rest. Velocities are for the γ ray of 89.4 keV. The coupling is eQVzz, for the excited level's tabulated quadrupole moment Q of +231 mb (Stone, IAEA, INDC(NDS)-0833, 2021). A site's number counts its element's sites in the structure's order.", "The isomer shift is against Ru metal, from the density at the nucleus by a straight line that is fitted to the measured shifts of 11 sites. Four of those are complex ions, which we calculated in salts of our own choice. We haven't compared this nucleus's calculated couplings with measured ones.", "Spin–orbit coupling is left out, which can move the gradients at and beside Pt. In our tests it moved some heavy elements' by next to nothing, and Bi's in Bi₂Se₃ by over half."], "caution": "Some of these results are doubtful; see the notes after them.", "structure": {"cell": {"a": 4.818, "b": 6.811, "c": 14.432}, "sites": [["Y", "4g", 0, 0.2454, 0], ["Y", "8l", 0, 0.2524, 0.3315], ["Ru", "2b", 0, 0.5, 0.5], ["Ru", "4i", 0, 0, 0.166], ["Ru", "4j", 0.5, 0, 0.3333], ["Pt", "2c", 0.5, 0.5, 0]], "relaxed_in": "r²SCAN", "starting_structure": "a guess, made by putting other elements into another crystal's structure, and relaxing or resizing it with learned potentials"}, "values": {"sites": {"Ru1": {"isomer_shift_mm_per_s": -0.22, "quadrupole_coupling_mm_per_s": 0.34, "Vzz_1e21_V_per_m2": 4.34, "asymmetry": 0.17, "Vzz_axis": "along b"}, "Ru2": {"isomer_shift_mm_per_s": -0.2, "quadrupole_coupling_mm_per_s": 0.01}, "Ru3": {"isomer_shift_mm_per_s": -0.21, "quadrupole_coupling_mm_per_s": -0.18, "Vzz_1e21_V_per_m2": -2.29, "asymmetry": 0.41, "Vzz_axis": "along b"}}, "mean_isomer_shift_mm_per_s": -0.21}, "ground_state": {"method": "r²SCAN", "program": "dft", "energy_above_hull_meV_per_atom": 20, "magnetic_order": "none"}, "notes_on_the_results": {"notes": ["At Ru2, a coarser mesh of k-points changes the quadrupole coupling by 0.01 mm/s.", "So its gradient, in 10²¹ V/m², isn't given as a value: Vzz = +0.128 along c and η = 0.85.", "At Ru3, a coarser mesh of k-points changes the quadrupole coupling by 0.01 mm/s.", "By Löwdin's projections, Ru1's d orbitals hold 7.57 electrons, and dxy + dx²−y² − (dxz + dyz)/2 − dz² is −0.01, with z along the axis of Vzz; Ru2's d orbitals hold 7.56 electrons, and dxy + dx²−y² − (dxz + dyz)/2 − dz² is +0.01, with z along the axis of Vzz; Ru3's d orbitals hold 7.60 electrons, and dxy + dx²−y² − (dxz + dyz)/2 − dz² is 0.00, with z along the axis of Vzz. These counts move charge from anions to cations, so they compare only between sites with like neighbours, and to about 0.03 electron. A positive imbalance makes Vzz more positive, but uneven p orbitals, which aren't counted, often outweigh it."]}, "run_times": {"this_property": ["r²SCAN single point with electric field gradients, 2 runs (12 atoms): 20 s (960 k-points) and 20 s (432 k-points) on 16 vCPUs (Intel Xeon).", "r²SCAN single point (12 atoms, 432 k-points): 15 s on 16 vCPUs (Intel Xeon).", "Together these used 15 vCPU-minutes."]}}